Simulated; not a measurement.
{"formula": "AuBi2As", "space_group": "R3m", "property": "orbital make-up of the electronic states", "method": {"name": "r²SCAN+rVV10, with Löwdin's projections of the states", "program": "our DFT code", "known_error": "In our tests on 61 crystals, our DFT code and VASP agreed within 0.05 eV on a centre and 1 point on a share nine times in ten, but another choice of orbitals often changes a share by 10 to 60% of itself, and typically moves a centre by 0.1 eV, or by 0.3 for an early metal's d and 0.7 for a metal's p."}, "notes": ["Our DFT code projects the states on free atoms' orbitals, made orthogonal by Löwdin's method, and our own script averages over energy, so counts and shares are approximate.", "A shell's centre is the mean energy of the middle 80% of its filled states, over all its element's atoms, and its marks are the means around their 10% and 90% points. Its count includes its share of the bonds, so a formally empty shell has one too.", "Energies are from the Fermi level, and states are counted down to −12 eV, or −17 for Bi 6s, Bi 6p, As 4s and As 4p. A shell may have gaps between its marks, so its centre is a mean and needn't be a level. Weight in a distant band can pull a mark far out, and the centre too.", "Densities of states are of both spins, and are converged to about 5%, except beside narrow peaks and in dips. Those at the Fermi level are averaged over about 0.1 eV, so beside a steep edge they take in its tail.", "The rest of the states lies in shells that aren't named, such as most elements' outer s, or in no orbital, as between the atoms. Most metals' empty p shells aren't projected on, so their neighbours' counts and shares take in part of that weight.", "These states are calculated without spin–orbit coupling, which would split Au 5d and Bi 6p."], "structure": {"cell": {"a": 4, "c": 22.371}, "sites": [["Au", "3a", 0, 0, 0], ["Bi", "3a", 0, 0, 0.2486], ["Bi", "3a", 0, 0, 0.4158], ["As", "3a", 0, 0, 0.8313]], "relaxed_in": "r²SCAN+rVV10", "starting_structure": "a calculated one from the Alexandria database"}, "values": {"filled_shells": {"Au 5d": {"electrons_per_atom": 9.7, "centre_eV": -4.53, "lower_mark_eV": -5.3, "upper_mark_eV": -3.3}, "Bi 6s": {"electrons_per_atom": 1.9, "centre_eV": -10.88, "lower_mark_eV": -12.9, "upper_mark_eV": -4.6}, "Bi 6p": {"electrons_per_atom": 3.0, "centre_eV": -3.32, "lower_mark_eV": -7.7, "upper_mark_eV": -0.5}, "As 4s": {"electrons_per_atom": 1.8, "centre_eV": -10.55, "lower_mark_eV": -13.2, "upper_mark_eV": -5.2}, "As 4p": {"electrons_per_atom": 3.5, "centre_eV": -2.96, "lower_mark_eV": -7.9, "upper_mark_eV": -0.9}}, "states_at_the_fermi_level_per_eV_per_atom": 0.38, "mean_states_per_eV_per_atom_in_ranges_from_the_fermi_level": {"−1.5 to 0 eV": 0.46, "−0.3 to 0 eV": 0.43, "0 to 0.3 eV": 0.36, "0 to 1.5 eV": 0.43}, "shares_at_the_fermi_level_percent": {"Bi 6p": 63, "As 4p": 17, "Au 5d": 5, "Bi 6s": 3, "As 4s": 3, "the rest": 10}, "states_at_the_fermi_level_per_eV_per_atom_of_its_element": {"Au 5d": 0.074, "Bi 6s": 0.025, "Bi 6p": 0.48, "As 4s": 0.041, "As 4p": 0.26}}, "ground_state": {"method": "r²SCAN+rVV10", "program": "our DFT code", "energy_above_hull_meV_per_atom": 115, "magnetic_order": "none"}, "notes_on_the_results": {"notes": ["Within 1.5 eV of the Fermi level the density of states, per eV and atom and averaged over about 0.1 eV, is highest (0.53) at −0.50 eV. Within 1.5 eV of the Fermi level it is lowest (0.35) at +0.20 eV."]}, "run_times": {"this_property": ["Our DFT code, r²SCAN+rVV10 single point with density of states (4 atoms, 10×10×10 k-mesh, 19×19×19 k-mesh for the density of states): 44 s on 16 vCPUs (Intel Xeon)."]}}